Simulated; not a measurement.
{"formula": "SrBiNpO6", "space_group": "P-31c", "property": "refractive index and optical absorption", "method": {"name": "r²SCAN with spin–orbit coupling, by independent particles, with the shift that would give HSE06's gap without the coupling, and without excitons, local fields or phonons", "program": "dft", "known_error": "In our tests it missed 15 measured gaps of compounds of Tl, Pb or Bi by 0.4 eV on average, mostly too low, and eight refractive indices were 4% too high."}, "notes": ["Each transition is smeared by 0.1 eV, which limits how well an onset is placed.", "The remaining notes are on the crystal's structure and ground state.", "Where empty 5f levels set the gap, that in r²SCAN can be far narrower than a hybrid functional's, and we haven't tested it against measurement.", "With spin–orbit coupling a gap in r²SCAN is usually too narrow, so it needn't be nearer the real one than the gap without."], "caution": "Some of these results are doubtful; see the notes after them.", "values": {"refractive_index_at_long_wavelengths": 2.17, "electronic_permittivity": 4.71, "refractive_index_at_589_nm": 2.29, "refractive_index_at_589_nm_by_polarisation": {"across c": 2.4, "along c": 2.04}, "birefringence_at_long_wavelengths": 0.291, "birefringence_at_589_nm": 0.362, "abbe_number": null, "onset_of_direct_absorption_at_1_per_μm_eV": 2.66, "onset_above_band_gap_eV": 0.0, "onset_of_direct_absorption_at_10_per_μm_eV": 3.62, "direct_absorption_at_589_nm_per_μm": 0, "efficiency_of_an_ideal_solar_cell_0.5_μm_thick_by_direct_absorption_percent": 9.3}, "structure": {"cell": {"a": 5.902, "c": 9.929}, "sites": [["Sr", "2b", 0, 0, 0], ["Bi", "2c", "1/3", "2/3", 0.25], ["Np", "2d", "2/3", "1/3", 0.25], ["O", "12i", 0.04, 0.383, 0.6402]], "relaxed_in": "r²SCAN", "starting_structure": "a calculated one from the Alexandria database"}, "ground_state": {"method": "r²SCAN", "program": "dft", "energy_above_hull_meV_per_atom": 114, "magnetic_order": "none"}, "notes_on_the_results": {"notes": ["Every transition is moved up by 1.49 eV, which without the coupling would make the least direct gap 2.90 eV, as in HSE06. The coupling narrows r²SCAN's least direct gap by 0.24 eV, to 1.17 eV, which the shift makes 2.66 eV. It narrows r²SCAN's band gap by 0.22 eV, and the same change turns the 2.88 eV in HSE06 into 2.66 eV.", "The polarisations' onsets lie close together: their spread, from where one reaches 1 per μm to where all do, is 0.02 eV.", "Up to 10 eV, the mean ε₂, smoothed by 0.1 eV, has peaks of 4.3 at 4.8 eV, 4.4 at 6.2 eV, 6.9 at 7.7 eV and 5.9 at 8.7 eV.", "The mean index rises by 0.1525 from 656 to 486 nm, for an Abbe number of 8.4, which doesn't count, since the crystal absorbs at or near those wavelengths.", "Sunlight (AM1.5G) offers 4.4 mA/cm² above the band gap of 2.66 eV, of which a film 500 nm thick on a mirror, with no reflection at its front, absorbs 4.3. With only the radiative loss of a perfect absorber with that gap, a film's efficiency would be 9.3%. That is as uncertain as the absorption near the edge.", "Without the coupling, by the same functional and shift, absorption would reach 1 per μm at 3.26 eV, which is 0.38 eV above its band gap of 2.88 eV; the index at 589 nm would be 2.25; the Abbe number would be 14.8; a film's efficiency would be 3.2%.", "With an empty 5f shell, the real absorption can begin far under HSE06's gap. UO₃'s begins about 1 eV under it (Wei et al., Chem. Sci. 16, 6744, 2025), and uranyl salts absorb from 2.5 eV (Skrodzki et al., Sci. Rep. 8, 11629, 2018), though our HSE06 gives UO₂F₂ a gap of 5.0 eV. The shift exceeds the unshifted direct gap with the coupling, so the strength of the absorption near the edge is uncertain. r²SCAN misplaces the f levels of Np, so the transitions from or to them are unreliable."]}, "run_times": {"this_property": ["r²SCAN single point (18 atoms, 48 k-points): 10 s on 4 vCPUs (AMD EPYC).", "HSE06 single point with band energies (18 atoms, 75 k-points, bands at 3 k-points): 99 s on 16 vCPUs (AMD EPYC).", "r²SCAN+SOC single point with band energies (18 atoms, 48 k-points, with a search for the band edges over many further k-points): 3.5 min on 16 vCPUs (AMD EPYC).", "r²SCAN+SOC single point with independent-particle optics (18 atoms, 48 k-points, 3,072-point k-mesh for the optics, 190 empty bands): 48 min on 32 vCPUs (Intel Xeon).", "r²SCAN single point with independent-particle optics (18 atoms, 48 k-points, 3,072-point k-mesh for the optics, 95 empty bands): 4.1 min on 16 vCPUs (AMD EPYC).", "r²SCAN single point with independent-particle optics (18 atoms, 75 k-points, 95 empty bands, k·p interpolation between the k-points): 5.6 min on 4 vCPUs (AMD EPYC).", "Together these used 28 vCPU-hours."]}}